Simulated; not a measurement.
{"formula": "NbV2Se4", "space_group": "C2/m", "property": "magnetic ordering temperature, exchange couplings and magnons", "method": {"name": "r²SCAN linear response, with a classical Monte Carlo", "program": "The DFT code and UppASD 6.0.2"}, "notes": ["These values belong to the calculated collinear order, which may well not be the real one, and another order would have others.", "The spins are turned slightly, with all the electrons free to relax, and the energy is mapped on E = −Σ J e·e over pairs of unit vectors, so a positive J favours parallel spins.", "The model leaves out anisotropy, which can hold a collinear order against a small gain.", "The Curie–Weiss temperature is much rougher than an ordering temperature, and can have the wrong sign where couplings compete.", "A coupling's neighbours are the number of such pairs that an atom of its first site has, on average.", "The remaining notes are on the crystal's structure and ground state.", "r²SCAN can choose the wrong magnetic order, or give one to a crystal that really has none."], "caution": "Some of these results are doubtful; see the notes after them.", "values": {"neel_temperature_K": null, "mean_field_temperature_K": null, "curie_weiss_temperature_K": 3.0, "model_keeps_the_order": false, "magnon_bandwidth_meV": null, "mean_spins_with_what_they_induce_μB": {"Nb": 1.53, "V": 2.21}, "chief_couplings": [{"pair": "Nb–V", "distance_Å": 3.18, "neighbours": 2, "spins": "parallel", "J_meV": 22.7}, {"pair": "Nb–V", "distance_Å": 4.64, "neighbours": 2, "spins": "parallel", "J_meV": 19.3}, {"pair": "Nb–V", "distance_Å": 4.64, "neighbours": 2, "spins": "opposed", "J_meV": 2.2}, {"pair": "Nb–V", "distance_Å": 4.84, "neighbours": 2, "spins": "opposed", "J_meV": 7.2}, {"pair": "Nb–V", "distance_Å": 4.84, "neighbours": 2, "spins": "parallel", "J_meV": 4.8}, {"pair": "V–V", "distance_Å": 3.29, "neighbours": 1, "spins": "opposed", "J_meV": -70.4}, {"pair": "V–V", "distance_Å": 3.29, "neighbours": 1, "spins": "parallel", "J_meV": 42.0}, {"pair": "V–V", "distance_Å": 3.58, "neighbours": 2, "spins": "opposed", "J_meV": -16.0}, {"pair": "V–V", "distance_Å": 4.07, "neighbours": 1, "spins": "parallel", "J_meV": 7.0}, {"pair": "V–V", "distance_Å": 4.07, "neighbours": 1, "spins": "opposed", "J_meV": -3.3}, {"pair": "Nb–Nb", "distance_Å": 3.58, "neighbours": 2, "spins": "opposed", "J_meV": -24.6}]}, "structure": {"cell": {"a": 13.747, "b": 3.583, "c": 6.404, "beta": 116.27}, "sites": [["Nb", "2a", 0, 0, 0], ["V", "4i", 0.257, 0, 0.292], ["Se", "4i", 0.118, 0, 0.4512], ["Se", "4i", 0.361, 0, 0.0258]], "relaxed_in": "r²SCAN", "starting_structure": "a calculated one from the Alexandria database"}, "ground_state": {"method": "r²SCAN", "program": "dft", "energy_above_hull_meV_per_atom": 104, "magnetic_order": "antiferromagnetic"}, "notes_on_the_results": {"notes": ["With all its spins parallel, the crystal lies 76 meV per spin above this order in r²SCAN, which is far more than in the model. So its spins don't follow the model, and none of these values can be relied on.", "In this calculation it is an insulator, with a gap of 0.23 eV. That is judged on a k-mesh, between whose points so narrow a gap may close.", "All of one atom's couplings add up to: Nb +140, V +181 meV. In such a sum each counts as positive where it favours this order. The model fades them out between 7 and 14 Å, and each sum is of the faded ones, though the chief couplings are given whole. Pairs that the crystal's symmetry relates have different couplings in this order, which no Heisenberg model on a rigid lattice would give. One cause may be that the order strains the cell, so that the pairs' lengths differ from those listed by up to 0.08 Å. The couplings are therefore averaged, and then add up to: Nb +108, V +50.0 meV. In the model, parallel spins lie 27 meV per spin above this order, with the structure held.", "Cooled in UppASD, the model ends in a spiral or canted state, 1.4 meV per spin below this order. That gain is 3.8% of the cooled state's energy. In that state the Nb–V pairs at 4.64 Å that are opposed in this order have a mean cosine of +0.79, and the Nb–V pairs at 4.64 Å that are parallel in this order have a mean cosine of −0.71. That is for the averaged couplings. With those that were calculated, a small turn lowers this order's energy.", "In a classical Monte Carlo (UppASD) the cooled state orders at 85 K, against 322 K in mean field. Since that state isn't the collinear order that was calculated, neither of its temperatures is given as a value. Couplings from small turns may not hold so far from the calculated order, so they suggest only that turning some spins would lower it.", "The response is on a k-mesh of 120 points, with a smearing of 0.05 eV.", "With the same couplings, quantum spins that all had one S would have mean-field and Curie–Weiss temperatures (S + 1)/S times as large as these classical ones. But the model's moments differ in size, and if the real spins do too, no such factor holds.", "The remaining notes are on the crystal's structure and ground state.", "In its magnetic order, a distortion strains the crystal by up to 1.2% and shifts atoms by up to 0.04 Å, which is averaged out in the structure that is given.", "Calculated moments can open a gap as narrow as this crystal's in one that is really a metal, as r²SCAN's do in TaSe₂, though a real gap may also be wider."]}, "run_times": {"this_property": ["r²SCAN single point (14 atoms, 60 k-points, spin-polarised, light settings): 11 s on 16 vCPUs (Intel Xeon).", "r²SCAN single point with exchange couplings (14 atoms, 120 k-points, spin-polarised): 2.7 min on 16 vCPUs (Intel Xeon).", "UppASD, classical Heisenberg Monte Carlo temperature scan with the model's ground state (6 spins and 726 couplings per cell, supercells of some thousands of spins): 5.8 min on 2 vCPUs (AMD EPYC).", "Together these used 58 vCPU-minutes."]}}